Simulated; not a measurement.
{"formula": "Ti2W", "space_group": "P-3m1", "property": "electric field gradients and quadrupole couplings", "method": {"name": "r²SCAN", "program": "dft", "known_error": "In our tests on 74 crystals, none a known magnet or with a U, 83 quadrupole couplings lay typically 10% from the measured ones, but small ones can be far off, and in four salts with nearly degenerate d orbitals Fe's Mössbauer splittings were mostly 1.6 to 3 times too large."}, "notes": ["The gradients are for atoms at rest. Vzz is the tensor's principal value of largest size. A coupling is the size of eQVzz/h, for the isotope's tabulated quadrupole moment Q (Stone, IAEA, INDC(NDS)-0833, 2021).", "Spin–orbit coupling is left out, which can move the gradients at and beside W. In our tests it moved some heavy elements' by next to nothing, and Bi's in Bi₂Se₃ by over half.", "We haven't compared a gradient at W with measurement, so the known error doesn't cover it.", "The gradients are those of the magnetic state, whose order, uneven filling of the orbitals or slight distortion can give a site a gradient or an asymmetry that the structure's symmetry forbids. Where it makes a site's atoms differ, the largest is given. An NQR line leaves out the hyperfine field of that order, which would split it."], "caution": "Some of these results are doubtful; see the notes after them.", "values": {"sites": {"Ti": {"Vzz_1e21_V_per_m2": 0.27, "asymmetry": 0.0, "Vzz_axis": "along c (towards a neighbouring Ti)", "isotope": "49Ti", "quadrupole_coupling_size_MHz": 1.64, "highest_NQR_line_MHz": 0.351}, "W": {"Vzz_1e21_V_per_m2": -16.3, "asymmetry": 0.0}}}, "structure": {"cell": {"a": 4.478, "c": 2.823}, "sites": [["Ti", "2d", "1/3", "2/3", 0.2995], ["W", "1a", 0, 0, 0]], "relaxed_in": "r²SCAN", "starting_structure": "a calculated one from the Alexandria database"}, "ground_state": {"method": "r²SCAN", "program": "dft", "energy_above_hull_meV_per_atom": 46, "magnetic_order": "antiferromagnetic"}, "notes_on_the_results": {"notes": ["At Ti, a coarser mesh of k-points changes the gradient by 10%.", "At W, a coarser mesh of k-points may change the gradient by up to a quarter, or by 0.04 × 10²¹ V/m² where it is small.", "The remaining notes are on the crystal's structure and ground state.", "DFT often gives a metal weak moments that the real one lacks, so this one's may not be real."]}, "run_times": {"this_property": ["r²SCAN single point with electric field gradients, 2 runs (6 atoms, spin-polarised): 22 s (2,112 k-points) and 48 s (3,888 k-points) on 16 vCPUs (Intel Xeon)."]}}